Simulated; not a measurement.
{"formula": "CdZn4Te4Se", "space_group": "Imm2", "property": "core-level shift in X-ray photoemission", "of": {"line": "Te 3d", "reference": "NiTe₂, in space group 164"}, "method": {"name": "r²SCAN without spin–orbit coupling, with a core electron taken out of one atom in a supercell of 80 atoms, and the valence electrons relaxed (ΔSCF). Our own script subtracts the reference crystal's result", "program": "VASP 6.6.1, with our DFT code and pydefect 0.10.1 for a charged supercell's images", "known_error": "In our tests on 31 lines of mostly covalent crystals with a gap and no oxygen or halogen, it missed the measured shifts by 0.3 eV on average, usually too high, and by about 0.9 in diamond, AlN and ZnS, while in ionic oxides most shifts were about 1 eV too high."}, "notes": ["The hole leaves the supercell charged. The screening part includes a correction of +0.16 eV for its periodic images, with the electrons' permittivity of 7.5 to 7.6 that our DFT code gives in r²SCAN.", "Counted from the valence band's top, as the known error's measurements of such crystals are too, a shift tells as much of that top as of the atom's charge. Counted from the Fermi level, as most spectra are, the line would lie higher by up to that top's real distance from the conduction band. The top is r²SCAN's, whose error differs between kinds of state, so a small shift between two crystals with unlike tops may be the functional's.", "If the valence band's top is mainly of the p states of Te, spin–orbit coupling would raise it, and the shift with it, by tenths of an eV.", "The sites of Te are numbered as the structure lists them, and a value without a site is the mean over its atoms.", "A positive shift is a higher binding energy than the reference's. The initial-state part is from the level's depth in the ground state, and the screening part is positive where the hole is screened less well than in the reference. Satellites, vibrations and surfaces are left out.", "The level's depth is from the crystal's own cell, and the screening part from two runs of the supercell with the same settings, with the hole and without. There the hole's atom is a species of its own, and the others may have softer PAW files.", "The reference was calculated at its measured structure.", "The remaining notes are on the crystal's structure and ground state.", "The gap in r²SCAN+rVV10 is typically 20 to 30% too narrow, by our tests.", "With spin–orbit coupling a gap in r²SCAN+rVV10 is usually too narrow, so it needn't be nearer the real one than the gap without."], "values": {"binding_energy_from_the_valence_band_top_eV": 572.27, "binding_energy_shift_eV": -0.35, "initial_state_part_eV": -1.37, "screening_part_eV": 1.02, "binding_energy_from_the_valence_band_top_by_site_eV": {"Te1": 572.24, "Te2": 572.29}, "binding_energy_shift_by_site_eV": {"Te1": -0.38, "Te2": -0.33}, "initial_state_part_by_site_eV": {"Te1": -1.39, "Te2": -1.35}, "screening_part_by_site_eV": {"Te1": 1.01, "Te2": 1.02}, "counted_from": "the valence band's top", "reference_counted_from": "the Fermi level"}, "structure": {"cell": {"a": 4.304, "b": 21.417, "c": 6.097}, "sites": [["Cd", "2a", 0, 0, 0], ["Zn", "4d", 0, 0.2029, 0.0334], ["Zn", "4d", 0, 0.4032, 0.0313], ["Te", "4d", 0, 0.1029, 0.2845], ["Te", "4d", 0, 0.3027, 0.2844], ["Se", "2b", 0, 0.5, 0.2459]], "relaxed_in": "r²SCAN+rVV10", "starting_structure": "a calculated one, made by putting other elements into a structure from the Materials Project or the Crystallography Open Database and relaxing it with the learned potential PET-OMat"}, "ground_state": {"method": "r²SCAN+rVV10", "program": "our DFT code", "energy_above_hull_meV_per_atom": 13, "magnetic_order": "none"}, "run_times": {"this_property": ["Our DFT code, r²SCAN DFPT permittivity and Born charges with their ground state (10 atoms, 60 k-points, 405-point k-mesh for the density and further k-points of its own for the field's response): 1.7 min on 16 vCPUs (AMD EPYC).", "pydefect, image-charge correction: 2 s on 4 vCPUs (AMD EPYC).", "Its runs, timed or not, include those on its reference."]}}